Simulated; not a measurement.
{"material": "Ta₃Sb on diamond(001)", "family": "contacts to diamond", "design": {"semiconductor": "diamond", "face": "(001)", "contact": "Ta3Sb", "termination": null}, "name": "Ta₃Sb on diamond(001)", "semiconductor": "diamond", "semiconductor_face": "(001)", "contact": "Ta3Sb", "contact_structure": "relaxed from COD 1538657", "contact_space_group": "Pm-3n", "spin": "none, so any magnetic order is left out", "terminating_element": null, "segregated_element": null, "method": "Periodic cells of alternating semiconductor and contact, each with two interfaces and its own orientation of the contact, which takes the strain. The learned potential PET-MAD chose each cell's endings and arrangement. Our DFT code then relaxed all but the semiconductor's middle in r²SCAN (PAW, 480 eV). A barrier joins r²SCAN's Fermi level to the bulk's HSE06 band edges through the electrostatic potential in that middle, with spin–orbit coupling in the valence edge. It and the interface energy are means of the cell's two interfaces. The interface energy is against the bulk semiconductor and the strained contact, whose strain energy is the learned potential's, at the chemical potentials given, which are in the middle of any range that is left free, and against the pure element for any added atoms. That with no reservoir has each cell at the potentials that favour it least, of those that the two crystals allow. A relaxation has settled once its forces are under 0.12 eV/Å and the next step promises under 0.03 eV, or once they are under 0.35 eV/Å and two steps have gained under 0.03 eV.", "check_against_measurements": {"summary": "This method failed its comparison with measurements on such contacts. Against published hole barriers of 38 contacts on bare or terminated diamond, it was 0.62 eV off (root mean square), and 0.31 eV too high on average. The difference between two contacts or terminations was 0.66 eV off, which ties with the 0.67 eV of predicting none. Compounds and interface energies are unchecked. That comparison came before terminated faces were made to keep their order, and a rerun of most of those cases was no better. The calculated gap is 5.30 eV, against a measured 5.47 (as quoted by Baumann and Nemanich, Journal of Applied Physics 83, 2072, 1998). So these values are this method's, and aren't known to be a real contact's.", "properties": {}}, "notes": ["every interface is clean and at 0 K; the search lets the outer 3 to 4 Å of each crystal mix, which for a reactive metal can take up most or all of the contact, as that may be only 11 Å thick", "the search is short and can miss the lowest arrangement, and the barriers have no image lowering or band bending", "the k-mesh is shifted to leave out the zone's centre, so states at a band's very edge aren't sampled; a negative barrier means that the Fermi level lies in the band, and its size is rough", "VASP supplied the band edges' small steps from the k-mesh to the true extrema, and the spin–orbit shift"], "electron_barrier_eV": 3.78, "hole_barrier_eV": 1.51, "hse06_band_gap_eV": 5.3, "interface_energy_J_per_m2": 3.9, "interface_energy_with_no_reservoir_J_per_m2": 3.92, "values_are": "means over the cells", "cells_without_a_result": 0, "barrier_standard_error_eV": 0.33, "barrier_standard_error_is": "from these cells' scatter", "chemical_potentials_against_the_elements_eV": {"C": 0.0, "Ta": -0.11, "Sb": -0.33}, "cells": [{"contact_face": "(110)", "contact_strains_percent": [1.4, -4.4], "area_angstrom2": 38.0, "formula": "C120Sb6Ta18", "electron_barrier_eV": 3.96, "hole_barrier_eV": 1.34, "interface_energy_J_per_m2": 3.95, "k_mesh": [6, 4, 1], "largest_force_eV_per_angstrom": 0.269, "relaxation_settled": true, "thickest_mixed_layer_angstrom": 0.0, "contact_atoms": 24, "contact_atoms_over_3.6_angstrom_from_the_semiconductors": 14, "structure_from_the_learned_potential": {"lattice_angstrom": [[5.035, 0.0, 0.0], [0.0, 7.553, 0.0], [-0.003, -0.018, 30.099]], "species": ["Ta", "Ta", "Sb", "Sb", "Ta", "Ta", "Ta", "C", "C", "C", "C", "C", "C", "C", "C", "C", "C", "C", "C", "C", "C", "C", "C", "C", "C", "C", "C", "C", "C", "C", "C", "C", "C", "C", "C", "C", "C", "C", "C", "C", "C", "C", "C", "C", "C", "C", "C", "C", "C", "C", "C", "C", "C", "C", "C", "C", "C", "C", "C", "C", "C", "C", "C", "C", "C", "C", "C", "C", "C", "C", "C", "C", "C", "C", "C", "C", "C", "C", "C", "C", "C", "C", "C", "C", "C", "C", "C", "C", "C", "C", "C", "C", "C", "C", "C", "C", "C", "C", "C", "C", "C", "C", "C", "C", "C", "C", "C", "C", "C", "C", "C", "C", "C", "C", "C", "C", "C", "C", "C", "C", "C", "C", "C", "C", "C", "C", "C", "Ta", "Ta", "Ta", "Sb", "Sb", "Ta", "Ta", "Ta", "Ta", "Ta", "Ta", "Sb", "Sb", "Ta", "Ta", "Ta", "Ta"], "cartesian_positions_angstrom": [[1.258, 0.981, -13.604], [3.776, 6.559, -13.551], [1.258, 5.434, -12.796], [3.776, 1.861, -12.559], [3.776, 4.646, -11.541], [1.259, 2.796, -11.192], [1.26, 7.407, -10.891], [2.463, 1.272, -9.858], [0.046, 1.274, -9.867], [5.011, 5.861, -9.709], [2.547, 5.859, -9.71], [5.024, 4.212, -9.703], [2.524, 4.215, -9.704], [3.776, 1.289, -9.07], [1.25, 1.257, -8.929], [1.258, 3.858, -8.895], [3.777, 6.203, -8.876], [1.261, 6.185, -8.873], [3.775, 3.87, -8.866], [3.779, 7.54, -8.091], [3.781, 2.545, -8.074], [1.254, 2.539, -8.035], [1.263, 7.525, -8.02], [1.262, 5.029, -7.897], [3.783, 5.034, -7.888], [2.524, 7.546, -7.156], [2.521, 2.528, -7.158], [5.034, 2.527, -7.148], [5.034, 7.547, -7.155], [5.041, 5.038, -7.049], [2.521, 5.032, -7.051], [5.037, 1.257, -6.256], [2.527, 1.257, -6.262], [2.515, 3.765, -6.214], [2.526, 6.307, -6.217], [5.042, 6.309, -6.21], [5.025, 3.77, -6.209], [1.266, 1.255, -5.357], [3.78, 1.261, -5.35], [3.78, 6.296, -5.331], [1.255, 3.765, -5.334], [3.769, 3.763, -5.327], [1.268, 6.3, -5.334], [1.259, -0.005, -4.452], [3.779, -0.004, -4.453], [1.259, 2.516, -4.455], [1.259, 5.031, -4.445], [3.778, 5.031, -4.444], [3.774, 2.516, -4.448], [2.518, 0.0, -3.561], [2.518, 2.518, -3.561], [2.518, 5.036, -3.561], [0.0, 0.0, -3.561], [0.0, 2.518, -3.561], [0.0, 5.036, -3.561], [2.518, 1.259, -2.67], [2.518, 3.777, -2.67], [2.518, 6.294, -2.67], [0.0, 1.259, -2.67], [0.0, 3.777, -2.67], [5.036, 6.294, -2.67], [3.777, 6.294, -1.78], [3.777, 1.259, -1.78], [3.777, 3.777, -1.78], [1.259, 6.294, -1.78], [1.259, 1.259, -1.78], [1.259, 3.777, -1.78], [3.777, 7.553, -0.89], [3.777, 2.518, -0.89], [3.777, 5.036, -0.89], [1.259, 7.553, -0.89], [1.259, 2.518, -0.89], [1.259, 5.036, -0.89], [0.0, 5.036, 0.0], [0.0, 0.0, 0.0], [0.0, 2.518, 0.0], [2.518, 5.036, 0.0], [2.518, 0.0, 0.0], [2.518, 2.518, 0.0], [0.0, 6.294, 0.89], [0.0, 1.259, 0.89], [0.0, 3.777, 0.89], [2.518, 6.294, 0.89], [2.518, 1.259, 0.89], [2.518, 3.777, 0.89], [1.259, 3.777, 1.78], [1.259, 6.294, 1.78], [1.259, 1.259, 1.78], [3.777, 3.777, 1.78], [3.777, 6.294, 1.78], [3.777, 1.259, 1.78], [1.259, 5.036, 2.67], [1.259, 7.553, 2.67], [1.259, 2.518, 2.67], [3.777, 5.036, 2.67], [3.777, 7.553, 2.67], [3.777, 2.518, 2.67], [2.518, 2.518, 3.561], [2.518, 5.036, 3.561], [2.518, 0.0, 3.561], [5.036, 2.518, 3.561], [5.036, 5.036, 3.561], [5.036, 0.0, 3.561], [0.004, 1.257, 4.407], [2.52, 1.256, 4.396], [5.031, 6.299, 4.483], [2.518, 6.307, 4.476], [0.014, 3.769, 4.482], [2.513, 3.771, 4.478], [1.264, 1.263, 5.242], [3.778, 1.257, 5.249], [3.778, 3.761, 5.343], [3.774, 6.32, 5.374], [1.259, 6.32, 5.404], [1.268, 3.768, 5.423], [1.259, 0.095, 6.215], [3.777, 2.42, 6.212], [1.265, 2.434, 6.223], [3.772, 0.088, 6.243], [3.774, 5.036, 6.263], [1.254, 5.065, 6.403], [2.509, 0.44, 7.058], [0.028, 2.095, 7.052], [2.492, 2.09, 7.054], [0.004, 0.443, 7.051], [2.566, 5.051, 7.203], [4.98, 5.057, 7.201], [3.778, 3.628, 8.232], [3.778, 6.568, 8.543], [1.26, 0.842, 8.895], [1.259, 5.616, 9.901], [3.778, 1.65, 10.138], [1.259, 2.767, 10.896], [3.775, 4.743, 10.95], [0.005, 7.414, 11.868], [2.511, 7.417, 11.872], [3.776, 2.804, 12.788], [1.258, 4.644, 12.755], [1.258, 1.801, 13.668], [3.776, 5.58, 13.774], [3.776, 0.866, 14.688], [1.258, 6.579, 14.655], [-0.008, 3.637, 15.565], [2.521, 3.637, 15.57]]}, "structure_relaxed_in_r2scan": {"lattice_angstrom": [[5.035, 0.0, 0.0], [0.0, 7.553, 0.0], [-0.001, -0.008, 30.209]], "species": ["Ta", "Ta", "Sb", "Sb", "Ta", "Ta", "Ta", "C", "C", "C", "C", "C", "C", "C", "C", "C", "C", "C", "C", "C", "C", "C", "C", "C", "C", "C", "C", "C", "C", "C", "C", "C", "C", "C", "C", "C", "C", "C", "C", "C", "C", "C", "C", "C", "C", "C", "C", "C", "C", "C", "C", "C", "C", "C", "C", "C", "C", "C", "C", "C", "C", "C", "C", "C", "C", "C", "C", "C", "C", "C", "C", "C", "C", "C", "C", "C", "C", "C", "C", "C", "C", "C", "C", "C", "C", "C", "C", "C", "C", "C", "C", "C", "C", "C", "C", "C", "C", "C", "C", "C", "C", "C", "C", "C", "C", "C", "C", "C", "C", "C", "C", "C", "C", "C", "C", "C", "C", "C", "C", "C", "C", "C", "C", "C", "C", "C", "C", "Ta", "Ta", "Ta", "Sb", "Sb", "Ta", "Ta", "Ta", "Ta", "Ta", "Ta", "Sb", "Sb", "Ta", "Ta", "Ta", "Ta"], "cartesian_positions_angstrom": [[1.26, 1.134, -13.589], [3.778, 6.742, -13.586], [1.26, 5.532, -12.877], [3.778, 2.08, -12.606], [3.778, 5.007, -11.429], [1.26, 2.736, -11.164], [1.261, 7.422, -10.957], [2.459, 1.287, -9.883], [0.063, 1.286, -9.883], [5.017, 5.868, -9.724], [2.539, 5.868, -9.719], [5.031, 4.181, -9.732], [2.525, 4.179, -9.73], [3.779, 1.281, -9.085], [1.261, 1.269, -8.925], [1.259, 3.872, -8.891], [3.78, 6.201, -8.883], [1.258, 6.191, -8.884], [3.779, 3.86, -8.891], [3.774, 7.539, -8.107], [3.776, 2.538, -8.1], [1.26, 2.548, -8.041], [1.26, 7.536, -8.037], [1.257, 5.033, -7.894], [3.778, 5.034, -7.904], [2.524, 7.548, -7.164], [2.524, 2.527, -7.162], [5.03, 2.525, -7.164], [5.029, 7.547, -7.167], [5.032, 5.035, -7.046], [2.521, 5.034, -7.052], [5.028, 1.259, -6.265], [2.522, 1.261, -6.267], [2.521, 3.762, -6.216], [2.524, 6.31, -6.217], [5.029, 6.313, -6.212], [5.031, 3.759, -6.212], [1.259, 1.258, -5.366], [3.773, 1.262, -5.357], [3.774, 6.304, -5.327], [1.26, 3.765, -5.33], [3.774, 3.766, -5.328], [1.261, 6.312, -5.335], [1.258, 0.008, -4.452], [3.777, 0.005, -4.452], [1.258, 2.511, -4.454], [1.259, 5.04, -4.45], [3.777, 5.035, -4.445], [3.777, 2.516, -4.448], [2.518, 0.0, -3.561], [2.518, 2.518, -3.561], [2.518, 5.036, -3.561], [0.0, 0.0, -3.561], [0.0, 2.518, -3.561], [0.0, 5.036, -3.561], [2.518, 1.259, -2.67], [2.518, 3.777, -2.67], [2.518, 6.294, -2.67], [0.0, 1.259, -2.67], [0.0, 3.777, -2.67], [5.036, 6.294, -2.67], [3.777, 6.294, -1.78], [3.777, 1.259, -1.78], [3.777, 3.777, -1.78], [1.259, 6.294, -1.78], [1.259, 1.259, -1.78], [1.259, 3.777, -1.78], [3.777, 7.553, -0.89], [3.777, 2.518, -0.89], [3.777, 5.036, -0.89], [1.259, 7.553, -0.89], [1.259, 2.518, -0.89], [1.259, 5.036, -0.89], [0.0, 5.036, 0.0], [0.0, 0.0, 0.0], [0.0, 2.518, 0.0], [2.518, 5.036, 0.0], [2.518, 0.0, 0.0], [2.518, 2.518, 0.0], [0.0, 6.294, 0.89], [0.0, 1.259, 0.89], [0.0, 3.777, 0.89], [2.518, 6.294, 0.89], [2.518, 1.259, 0.89], [2.518, 3.777, 0.89], [1.259, 3.777, 1.78], [1.259, 6.294, 1.78], [1.259, 1.259, 1.78], [3.777, 3.777, 1.78], [3.777, 6.294, 1.78], [3.777, 1.259, 1.78], [1.259, 5.036, 2.67], [1.259, 7.553, 2.67], [1.259, 2.518, 2.67], [3.777, 5.036, 2.67], [3.777, 7.553, 2.67], [3.777, 2.518, 2.67], [2.518, 2.518, 3.561], [2.518, 5.036, 3.561], [2.518, 0.0, 3.561], [5.036, 2.518, 3.561], [5.036, 5.036, 3.561], [5.036, 0.0, 3.561], [-0.0, 1.257, 4.397], [2.52, 1.256, 4.398], [5.042, 6.302, 4.482], [2.512, 6.302, 4.478], [0.008, 3.769, 4.483], [2.513, 3.77, 4.485], [1.259, 1.26, 5.241], [3.778, 1.256, 5.242], [3.779, 3.766, 5.357], [3.775, 6.318, 5.357], [1.261, 6.314, 5.419], [1.259, 3.768, 5.428], [1.262, 0.082, 6.219], [3.777, 2.421, 6.216], [1.258, 2.428, 6.213], [3.779, 0.087, 6.22], [3.778, 5.047, 6.246], [1.261, 5.06, 6.405], [2.516, 0.403, 7.059], [0.021, 2.104, 7.056], [2.497, 2.104, 7.054], [0.007, 0.402, 7.058], [2.581, 5.065, 7.202], [4.975, 5.063, 7.202], [3.778, 3.648, 8.286], [3.778, 6.513, 8.49], [1.26, 1.234, 8.753], [1.26, 5.849, 9.929], [3.777, 1.75, 10.201], [1.259, 2.961, 10.913], [3.778, 4.91, 10.919], [0.006, 7.586, 11.967], [2.514, 7.586, 11.967], [3.777, 3.016, 12.844], [1.259, 4.817, 12.764], [1.259, 1.975, 13.715], [3.777, 5.752, 13.821], [3.777, 1.038, 14.77], [1.259, 6.792, 14.69], [-0.005, 3.808, 15.566], [2.523, 3.808, 15.566]]}}, {"contact_face": "(100)", "contact_strains_percent": [1.4, 1.4], "area_angstrom2": 57.1, "formula": "C161Sb10Ta32", "electron_barrier_eV": 4.25, "hole_barrier_eV": 1.05, "interface_energy_J_per_m2": 4.37, "k_mesh": [4, 4, 1], "largest_force_eV_per_angstrom": 0.298, "relaxation_settled": true, "thickest_mixed_layer_angstrom": 0.0, "contact_atoms": 42, "contact_atoms_over_3.6_angstrom_from_the_semiconductors": 26, "structure_from_the_learned_potential": {"lattice_angstrom": [[7.553, 0.0, 0.0], [0.0, 7.553, 0.0], [1.271, 2.382, 30.127]], "species": ["Ta", "Ta", "Sb", "Sb", "Ta", "Ta", "Ta", "Ta", "Ta", "Ta", "C", "C", "C", "C", "C", "C", "C", "C", "C", "C", "C", "C", "C", "C", "C", "C", "C", "C", "C", "C", "C", "C", "C", "C", "C", "C", "C", "C", "C", "C", "C", "C", "C", "C", "C", "C", "C", "C", "C", "C", "C", "C", "C", "C", "C", "C", "C", "C", "C", "C", "C", "C", "C", "C", "C", "C", "C", "C", "C", "C", "C", "C", "C", "C", "C", "C", "C", "C", "C", "C", "C", "C", "C", "C", "C", "C", "C", "C", "C", "C", "C", "C", "C", "C", "C", "C", "C", "C", "C", "C", "C", "C", "C", "C", "C", "C", "C", "C", "C", "C", "C", "C", "C", "C", "C", "C", "C", "C", "C", "C", "C", "C", "C", "C", "C", "C", "C", "C", "C", "C", "C", "C", "C", "C", "C", "C", "C", "C", "C", "C", "C", "C", "C", "C", "C", "C", "C", "C", "C", "C", "C", "C", "C", "C", "C", "C", "C", "C", "C", "C", "C", "C", "C", "C", "C", "C", "C", "C", "C", "C", "C", "Ta", "Ta", "Ta", "Ta", "Ta", "Sb", "Ta", "Sb", "Ta", "Ta", "Ta", "Ta", "Sb", "Sb", "Ta", "Ta", "Ta", "Ta", "Sb", "Sb", "Ta", "Ta", "Ta", "Ta", "Ta", "Ta", "Ta", "Ta", "Sb", "Sb", "Ta", "Ta"], "cartesian_positions_angstrom": [[3.738, 1.172, -10.7], [7.515, 5.012, -10.592], [1.892, 3.114, -9.563], [5.674, 6.984, -9.348], [0.926, 0.179, -9.273], [2.732, 5.842, -9.128], [6.669, 2.271, -9.082], [4.825, 4.129, -9.058], [3.586, 1.28, -8.124], [0.038, 4.998, -7.878], [5.1, 2.544, -7.234], [5.216, 5.026, -7.169], [2.282, 5.034, -7.15], [4.939, 7.536, -7.124], [0.418, 2.561, -7.068], [0.452, 7.534, -7.059], [2.054, 7.523, -7.06], [2.077, 2.532, -7.012], [5.055, 6.282, -6.333], [5.08, 3.772, -6.318], [5.083, 1.263, -6.317], [2.448, 3.797, -6.266], [0.067, 1.269, -6.255], [2.431, 6.264, -6.261], [0.058, 6.344, -6.19], [2.413, 1.27, -6.188], [0.072, 3.72, -6.156], [3.778, 3.774, -5.412], [3.754, 6.304, -5.405], [6.324, 1.258, -5.384], [6.319, 6.324, -5.377], [6.326, 3.761, -5.356], [3.763, 1.263, -5.355], [1.246, 6.264, -5.274], [1.26, 3.805, -5.271], [1.23, 1.256, -5.255], [3.776, 5.037, -4.495], [3.781, 2.526, -4.486], [3.768, 7.55, -4.482], [6.303, 5.047, -4.474], [6.295, 0.004, -4.465], [6.302, 2.516, -4.46], [1.255, 5.026, -4.402], [1.259, 7.55, -4.406], [1.264, 2.524, -4.405], [0.0, 0.0, -3.561], [0.0, 2.518, -3.561], [0.0, 5.036, -3.561], [2.518, 0.0, -3.561], [2.518, 2.518, -3.561], [2.518, 5.036, -3.561], [5.036, 0.0, -3.561], [5.036, 2.518, -3.561], [5.036, 5.036, -3.561], [0.0, 1.259, -2.67], [0.0, 3.777, -2.67], [0.0, 6.294, -2.67], [2.518, 1.259, -2.67], [2.518, 3.777, -2.67], [2.518, 6.294, -2.67], [5.036, 1.259, -2.67], [5.036, 3.777, -2.67], [5.036, 6.294, -2.67], [1.259, 6.294, -1.78], [1.259, 1.259, -1.78], [1.259, 3.777, -1.78], [3.777, 6.294, -1.78], [3.777, 1.259, -1.78], [3.777, 3.777, -1.78], [6.294, 6.294, -1.78], [6.294, 1.259, -1.78], [6.294, 3.777, -1.78], [1.259, 7.553, -0.89], [1.259, 2.518, -0.89], [1.259, 5.036, -0.89], [3.777, 7.553, -0.89], [3.777, 2.518, -0.89], [3.777, 5.036, -0.89], [6.294, 7.553, -0.89], [6.294, 2.518, -0.89], [6.294, 5.036, -0.89], [2.518, 5.036, 0.0], [2.518, 0.0, 0.0], [2.518, 2.518, 0.0], [5.036, 5.036, 0.0], [5.036, 0.0, 0.0], [5.036, 2.518, 0.0], [7.553, 5.036, 0.0], [7.553, 0.0, 0.0], [7.553, 2.518, 0.0], [2.518, 6.294, 0.89], [2.518, 1.259, 0.89], [2.518, 3.777, 0.89], [5.036, 6.294, 0.89], [5.036, 1.259, 0.89], [5.036, 3.777, 0.89], [7.553, 6.294, 0.89], [7.553, 1.259, 0.89], [7.553, 3.777, 0.89], [3.777, 3.777, 1.78], [3.777, 6.294, 1.78], [3.777, 1.259, 1.78], [6.294, 3.777, 1.78], [6.294, 6.294, 1.78], [6.294, 1.259, 1.78], [1.259, 3.777, 1.78], [1.259, 6.294, 1.78], [1.259, 1.259, 1.78], [3.777, 5.036, 2.67], [3.777, 7.553, 2.67], [3.777, 2.518, 2.67], [6.294, 5.036, 2.67], [6.294, 7.553, 2.67], [6.294, 2.518, 2.67], [1.259, 5.036, 2.67], [1.259, 7.553, 2.67], [1.259, 2.518, 2.67], [5.036, 2.518, 3.561], [5.036, 5.036, 3.561], [5.036, 0.0, 3.561], [7.553, 2.518, 3.561], [7.553, 5.036, 3.561], [7.553, 0.0, 3.561], [2.518, 2.518, 3.561], [2.518, 5.036, 3.561], [2.518, 0.0, 3.561], [-0.004, 6.29, 4.44], [-0.001, 1.26, 4.441], [5.035, 1.26, 4.439], [5.035, 3.779, 4.443], [5.033, 6.289, 4.438], [0.011, 3.779, 4.446], [2.52, 1.254, 4.458], [2.526, 6.299, 4.457], [2.522, 3.781, 4.478], [6.298, 1.263, 5.286], [6.301, 3.774, 5.294], [6.288, 6.28, 5.3], [3.779, 1.251, 5.349], [1.257, 6.296, 5.358], [1.253, 1.26, 5.347], [3.795, 3.78, 5.373], [3.779, 6.3, 5.359], [1.254, 3.769, 5.379], [6.28, 7.555, 6.128], [6.303, 2.544, 6.153], [6.282, 5.001, 6.179], [1.248, 0.01, 6.232], [3.804, 2.495, 6.256], [1.239, 5.05, 6.27], [1.252, 2.49, 6.262], [3.8, 5.054, 6.276], [3.819, 0.002, 6.277], [5.117, 2.461, 7.046], [7.452, 0.006, 7.07], [7.497, 2.51, 7.115], [7.473, 5.03, 7.127], [5.092, 5.083, 7.108], [5.126, 0.016, 7.141], [2.545, 2.485, 7.173], [2.566, -0.002, 7.192], [2.545, 5.041, 7.201], [7.135, 1.267, 7.897], [7.098, 6.274, 7.956], [5.471, 1.314, 7.951], [5.505, 6.288, 7.961], [2.431, 6.285, 7.998], [7.482, 3.778, 8.022], [2.498, 3.738, 8.028], [2.578, 1.276, 8.108], [1.222, 3.77, 8.767], [5.106, 3.696, 8.81], [1.087, 7.508, 9.028], [4.178, 0.848, 9.87], [6.005, 6.389, 10.219], [2.369, 2.717, 10.181], [3.193, 5.601, 10.374], [0.204, 4.435, 10.406], [6.889, 1.681, 10.536], [5.006, 3.616, 11.568], [1.22, 7.322, 11.651], [4.085, 6.414, 12.952], [0.333, 2.632, 13.002], [6.89, 5.478, 12.973], [3.158, 1.663, 12.845], [2.199, 4.513, 12.914], [5.967, 0.737, 13.012], [1.248, 7.363, 14.261], [5.018, 3.552, 14.193], [3.13, 5.455, 15.524], [6.914, 1.682, 15.6], [0.302, 4.514, 15.584], [4.08, 0.738, 15.551], [2.197, 2.62, 15.545], [5.97, 6.404, 15.587], [1.247, 7.338, 16.92], [5.024, 3.582, 16.84], [4.107, 6.416, 18.1], [0.311, 2.644, 18.178], [6.923, 5.464, 18.28], [3.146, 1.671, 18.2], [2.194, 4.505, 18.119], [5.981, 0.743, 18.238]]}, "structure_relaxed_in_r2scan": {"lattice_angstrom": [[7.553, 0.0, 0.0], [0.0, 7.553, 0.0], [1.139, 2.542, 30.169]], "species": ["Ta", "Ta", "Sb", "Sb", "Ta", "Ta", "Ta", "Ta", "Ta", "Ta", "C", "C", "C", "C", "C", "C", "C", "C", "C", "C", "C", "C", "C", "C", "C", "C", "C", "C", "C", "C", "C", "C", "C", "C", "C", "C", "C", "C", "C", "C", "C", "C", "C", "C", "C", "C", "C", "C", "C", "C", "C", "C", "C", "C", "C", "C", "C", "C", "C", "C", "C", "C", "C", "C", "C", "C", "C", "C", "C", "C", "C", "C", "C", "C", "C", "C", "C", "C", "C", "C", "C", "C", "C", "C", "C", "C", "C", "C", "C", "C", "C", "C", "C", "C", "C", "C", "C", "C", "C", "C", "C", "C", "C", "C", "C", "C", "C", "C", "C", "C", "C", "C", "C", "C", "C", "C", "C", "C", "C", "C", "C", "C", "C", "C", "C", "C", "C", "C", "C", "C", "C", "C", "C", "C", "C", "C", "C", "C", "C", "C", "C", "C", "C", "C", "C", "C", "C", "C", "C", "C", "C", "C", "C", "C", "C", "C", "C", "C", "C", "C", "C", "C", "C", "C", "C", "C", "C", "C", "C", "C", "C", "Ta", "Ta", "Ta", "Ta", "Ta", "Sb", "Ta", "Sb", "Ta", "Ta", "Ta", "Ta", "Sb", "Sb", "Ta", "Ta", "Ta", "Ta", "Sb", "Sb", "Ta", "Ta", "Ta", "Ta", "Ta", "Ta", "Ta", "Ta", "Sb", "Sb", "Ta", "Ta"], "cartesian_positions_angstrom": [[3.832, 1.124, -10.705], [7.609, 4.934, -10.583], [1.971, 3.039, -9.551], [5.729, 6.956, -9.383], [1.062, 0.135, -9.312], [2.875, 5.714, -9.014], [6.778, 2.186, -9.006], [4.947, 4.066, -9.15], [3.68, 1.239, -8.117], [0.078, 5.076, -7.857], [5.11, 2.548, -7.221], [5.185, 5.006, -7.185], [2.26, 5.032, -7.11], [4.943, 7.51, -7.115], [0.426, 2.569, -7.071], [0.479, 7.525, -7.092], [2.062, 7.546, -7.064], [2.099, 2.517, -7.008], [5.053, 6.269, -6.321], [5.07, 3.768, -6.312], [5.06, 1.259, -6.287], [2.459, 3.782, -6.255], [0.072, 1.267, -6.269], [2.431, 6.272, -6.241], [0.057, 6.353, -6.168], [2.421, 1.274, -6.177], [0.076, 3.732, -6.166], [3.776, 3.769, -5.405], [3.757, 6.286, -5.398], [6.327, 1.261, -5.404], [6.307, 6.317, -5.372], [6.325, 3.76, -5.371], [3.768, 1.261, -5.353], [1.252, 6.276, -5.268], [1.262, 3.802, -5.268], [1.236, 1.263, -5.253], [3.77, 5.028, -4.487], [3.775, 2.522, -4.475], [3.777, 7.548, -4.476], [6.304, 5.035, -4.476], [6.292, 0.005, -4.474], [6.298, 2.514, -4.472], [1.262, 5.039, -4.408], [1.254, 7.55, -4.409], [1.259, 2.527, -4.404], [0.0, 0.0, -3.561], [0.0, 2.518, -3.561], [0.0, 5.036, -3.561], [2.518, 0.0, -3.561], [2.518, 2.518, -3.561], [2.518, 5.036, -3.561], [5.036, 0.0, -3.561], [5.036, 2.518, -3.561], [5.036, 5.036, -3.561], [0.0, 1.259, -2.67], [0.0, 3.777, -2.67], [0.0, 6.294, -2.67], [2.518, 1.259, -2.67], [2.518, 3.777, -2.67], [2.518, 6.294, -2.67], [5.036, 1.259, -2.67], [5.036, 3.777, -2.67], [5.036, 6.294, -2.67], [1.259, 6.294, -1.78], [1.259, 1.259, -1.78], [1.259, 3.777, -1.78], [3.777, 6.294, -1.78], [3.777, 1.259, -1.78], [3.777, 3.777, -1.78], [6.294, 6.294, -1.78], [6.294, 1.259, -1.78], [6.294, 3.777, -1.78], [1.259, 7.553, -0.89], [1.259, 2.518, -0.89], [1.259, 5.036, -0.89], [3.777, 7.553, -0.89], [3.777, 2.518, -0.89], [3.777, 5.036, -0.89], [6.294, 7.553, -0.89], [6.294, 2.518, -0.89], [6.294, 5.036, -0.89], [2.518, 5.036, 0.0], [2.518, 0.0, 0.0], [2.518, 2.518, 0.0], [5.036, 5.036, 0.0], [5.036, 0.0, 0.0], [5.036, 2.518, 0.0], [7.553, 5.036, 0.0], [7.553, 0.0, 0.0], [7.553, 2.518, 0.0], [2.518, 6.294, 0.89], [2.518, 1.259, 0.89], [2.518, 3.777, 0.89], [5.036, 6.294, 0.89], [5.036, 1.259, 0.89], [5.036, 3.777, 0.89], [7.553, 6.294, 0.89], [7.553, 1.259, 0.89], [7.553, 3.777, 0.89], [3.777, 3.777, 1.78], [3.777, 6.294, 1.78], [3.777, 1.259, 1.78], [6.294, 3.777, 1.78], [6.294, 6.294, 1.78], [6.294, 1.259, 1.78], [1.259, 3.777, 1.78], [1.259, 6.294, 1.78], [1.259, 1.259, 1.78], [3.777, 5.036, 2.67], [3.777, 7.553, 2.67], [3.777, 2.518, 2.67], [6.294, 5.036, 2.67], [6.294, 7.553, 2.67], [6.294, 2.518, 2.67], [1.259, 5.036, 2.67], [1.259, 7.553, 2.67], [1.259, 2.518, 2.67], [5.036, 2.518, 3.561], [5.036, 5.036, 3.561], [5.036, 0.0, 3.561], [7.553, 2.518, 3.561], [7.553, 5.036, 3.561], [7.553, 0.0, 3.561], [2.518, 2.518, 3.561], [2.518, 5.036, 3.561], [2.518, 0.0, 3.561], [-0.005, 6.292, 4.443], [0.004, 1.259, 4.437], [5.03, 1.26, 4.44], [5.03, 3.777, 4.445], [5.03, 6.293, 4.448], [0.007, 3.777, 4.447], [2.52, 1.256, 4.464], [2.52, 6.297, 4.467], [2.517, 3.778, 4.474], [6.294, 1.27, 5.288], [6.296, 3.779, 5.296], [6.286, 6.284, 5.306], [3.785, 1.254, 5.364], [1.25, 6.294, 5.353], [1.253, 1.254, 5.354], [3.786, 3.78, 5.373], [3.782, 6.301, 5.369], [1.255, 3.775, 5.377], [6.268, 7.561, 6.136], [6.3, 2.549, 6.159], [6.292, 5.002, 6.18], [1.235, -0.002, 6.237], [3.798, 2.503, 6.268], [1.234, 5.05, 6.27], [1.253, 2.493, 6.271], [3.798, 5.059, 6.278], [3.81, 0.002, 6.294], [5.116, 2.475, 7.059], [7.446, 0.02, 7.067], [7.497, 2.505, 7.128], [7.486, 5.038, 7.131], [5.094, 5.077, 7.109], [5.106, 0.01, 7.157], [2.536, 2.483, 7.177], [2.532, -0.003, 7.17], [2.537, 5.04, 7.188], [7.141, 1.262, 7.916], [7.093, 6.304, 7.947], [5.451, 1.319, 7.966], [5.51, 6.278, 7.984], [2.39, 6.269, 7.988], [7.462, 3.787, 8.03], [2.508, 3.741, 8.04], [2.58, 1.263, 8.106], [1.212, 3.776, 8.773], [5.105, 3.726, 8.802], [1.135, 7.512, 9.047], [4.145, 0.918, 9.866], [6.036, 6.436, 10.215], [2.452, 2.905, 10.253], [3.172, 5.748, 10.402], [0.183, 4.41, 10.437], [6.808, 1.672, 10.547], [5.011, 3.721, 11.583], [1.202, 7.394, 11.694], [4.104, 6.494, 13.029], [0.354, 2.689, 12.996], [6.912, 5.55, 12.993], [3.183, 1.724, 12.882], [2.208, 4.58, 12.945], [5.98, 0.786, 13.098], [1.262, 7.431, 14.31], [5.057, 3.622, 14.239], [3.146, 5.52, 15.558], [6.935, 1.751, 15.634], [0.317, 4.565, 15.617], [4.095, 0.79, 15.59], [2.218, 2.705, 15.585], [5.987, 6.482, 15.614], [1.266, 7.4, 16.946], [5.021, 3.639, 16.864], [4.133, 6.468, 18.134], [0.342, 2.699, 18.184], [6.944, 5.506, 18.305], [3.159, 1.723, 18.245], [2.197, 4.569, 18.128], [5.984, 0.804, 18.229]]}}, {"contact_face": "(100)", "contact_strains_percent": [-4.4, -4.4], "area_angstrom2": 25.4, "formula": "C84Sb6Ta19", "electron_barrier_eV": 3.14, "hole_barrier_eV": 2.16, "interface_energy_J_per_m2": 3.39, "k_mesh": [6, 6, 1], "largest_force_eV_per_angstrom": 0.329, "relaxation_settled": true, "thickest_mixed_layer_angstrom": 0.0, "contact_atoms": 25, "contact_atoms_over_3.6_angstrom_from_the_semiconductors": 17, "structure_from_the_learned_potential": {"lattice_angstrom": [[5.035, 0.0, 0.0], [0.0, 5.035, 0.0], [-2.538, 2.504, 35.925]], "species": ["Ta", "Sb", "Ta", "Ta", "Ta", "C", "C", "C", "C", "C", "C", "C", "C", "C", "C", "C", "C", "C", "C", "C", "C", "C", "C", "C", "C", "C", "C", "C", "C", "C", "C", "C", "C", "C", "C", "C", "C", "C", "C", "C", "C", "C", "C", "C", "C", "C", "C", "C", "C", "C", "C", "C", "C", "C", "C", "C", "C", "C", "C", "C", "C", "C", "C", "C", "C", "C", "C", "C", "C", "C", "C", "C", "C", "C", "C", "C", "C", "C", "C", "C", "C", "C", "C", "C", "C", "C", "C", "C", "C", "Ta", "Ta", "Ta", "Sb", "Ta", "Ta", "Ta", "Sb", "Ta", "Sb", "Ta", "Ta", "Ta", "Ta", "Ta", "Sb", "Ta", "Sb", "Ta", "Ta"], "cartesian_positions_angstrom": [[5.041, 5.049, -12.601], [5.039, 2.534, -11.398], [2.522, 3.811, -11.092], [2.52, 1.253, -11.093], [5.036, 0.014, -9.948], [1.673, 1.263, -8.87], [3.363, 3.79, -8.868], [1.667, 3.801, -8.872], [3.369, 1.265, -8.87], [1.35, 2.532, -8.064], [3.676, 2.529, -8.055], [1.357, 0.016, -8.005], [3.685, 0.008, -8.008], [5.03, 2.52, -7.229], [0.005, 0.014, -7.171], [2.51, 2.52, -7.046], [2.524, 0.011, -7.022], [5.037, 1.271, -6.274], [-0.008, 3.783, -6.288], [2.525, 1.27, -6.177], [2.508, 3.778, -6.188], [1.252, 1.268, -5.34], [3.782, 3.777, -5.347], [1.237, 3.776, -5.345], [3.792, 1.265, -5.334], [3.79, -0.0, -4.451], [1.248, 0.003, -4.454], [1.245, 2.524, -4.449], [3.789, 2.526, -4.451], [2.518, 2.518, -3.561], [2.518, 0.0, -3.561], [0.0, 2.518, -3.561], [0.0, 0.0, -3.561], [2.518, 3.777, -2.67], [2.518, 1.259, -2.67], [0.0, 3.777, -2.67], [0.0, 1.259, -2.67], [3.777, 1.259, -1.78], [3.777, 3.777, -1.78], [1.259, 1.259, -1.78], [1.259, 3.777, -1.78], [3.777, 2.518, -0.89], [3.777, 5.036, -0.89], [1.259, 2.518, -0.89], [1.259, 5.036, -0.89], [0.0, 0.0, 0.0], [0.0, 2.518, 0.0], [2.518, 0.0, 0.0], [2.518, 2.518, 0.0], [0.0, 1.259, 0.89], [0.0, 3.777, 0.89], [2.518, 1.259, 0.89], [2.518, 3.777, 0.89], [1.259, 3.777, 1.78], [1.259, 1.259, 1.78], [3.777, 3.777, 1.78], [3.777, 1.259, 1.78], [1.259, 0.0, 2.67], [1.259, 2.518, 2.67], [3.777, 0.0, 2.67], [3.777, 2.518, 2.67], [2.518, 2.518, 3.561], [2.518, 0.0, 3.561], [5.036, 2.518, 3.561], [5.036, 0.0, 3.561], [-0.004, 3.764, 4.444], [-0.004, 1.271, 4.444], [2.516, 1.271, 4.446], [2.518, 3.766, 4.45], [1.254, 1.269, 5.336], [1.253, 3.767, 5.335], [3.78, 3.769, 5.336], [3.777, 1.276, 5.333], [1.247, 5.036, 6.186], [3.784, 5.042, 6.18], [3.768, 2.521, 6.276], [1.246, 2.519, 6.277], [2.515, 5.035, 7.012], [-0.003, 5.037, 7.046], [2.508, 2.521, 7.166], [-0.008, 2.516, 7.224], [2.504, 1.162, 7.997], [2.505, 3.876, 8.0], [-0.01, 3.871, 8.046], [-0.009, 1.166, 8.048], [1.252, 0.845, 8.856], [1.251, 4.188, 8.859], [3.762, 0.847, 8.855], [3.761, 4.192, 8.855], [2.51, 2.518, 9.939], [1.267, 5.033, 11.09], [3.741, 5.033, 11.092], [-0.012, 2.515, 11.384], [2.505, 2.515, 12.589], [-0.016, 1.262, 13.96], [5.019, 3.767, 13.96], [2.502, 5.034, 13.88], [2.504, 2.515, 15.256], [-0.014, 2.516, 16.636], [1.254, 5.033, 16.597], [3.753, 5.031, 16.599], [2.504, 2.515, 17.956], [-0.016, 1.265, 19.317], [5.019, 3.764, 19.318], [2.501, 5.034, 19.278], [2.504, 2.514, 20.656], [-0.014, 2.516, 22.039], [1.25, 5.034, 21.95], [3.755, 5.031, 21.95]]}, "structure_relaxed_in_r2scan": {"lattice_angstrom": [[5.035, 0.0, 0.0], [0.0, 5.035, 0.0], [-2.523, 2.512, 36.1]], "species": ["Ta", "Sb", "Ta", "Ta", "Ta", "C", "C", "C", "C", "C", "C", "C", "C", "C", "C", "C", "C", "C", "C", "C", "C", "C", "C", "C", "C", "C", "C", "C", "C", "C", "C", "C", "C", "C", "C", "C", "C", "C", "C", "C", "C", "C", "C", "C", "C", "C", "C", "C", "C", "C", "C", "C", "C", "C", "C", "C", "C", "C", "C", "C", "C", "C", "C", "C", "C", "C", "C", "C", "C", "C", "C", "C", "C", "C", "C", "C", "C", "C", "C", "C", "C", "C", "C", "C", "C", "C", "C", "C", "C", "Ta", "Ta", "Ta", "Sb", "Ta", "Ta", "Ta", "Sb", "Ta", "Sb", "Ta", "Ta", "Ta", "Ta", "Ta", "Sb", "Ta", "Sb", "Ta", "Ta"], "cartesian_positions_angstrom": [[5.035, 5.041, -12.614], [5.035, 2.524, -11.425], [2.518, 3.821, -11.104], [2.517, 1.226, -11.105], [5.036, 0.006, -9.978], [1.704, 1.256, -8.871], [3.33, 3.795, -8.87], [1.704, 3.788, -8.869], [3.328, 1.254, -8.873], [1.345, 2.522, -8.062], [3.68, 2.523, -8.067], [1.36, 0.005, -8.001], [3.675, 0.01, -8.0], [5.03, 2.529, -7.237], [-0.001, -0.002, -7.179], [2.515, 2.525, -7.053], [2.516, -0.001, -7.014], [5.036, 1.271, -6.293], [-0.001, 3.773, -6.276], [2.519, 1.268, -6.189], [2.516, 3.773, -6.176], [1.246, 1.266, -5.347], [3.787, 3.77, -5.332], [1.245, 3.773, -5.331], [3.791, 1.266, -5.346], [3.793, 0.005, -4.456], [1.242, 0.008, -4.455], [1.248, 2.514, -4.45], [3.788, 2.513, -4.449], [2.518, 2.518, -3.561], [2.518, 0.0, -3.561], [0.0, 2.518, -3.561], [0.0, 0.0, -3.561], [2.518, 3.777, -2.67], [2.518, 1.259, -2.67], [0.0, 3.777, -2.67], [0.0, 1.259, -2.67], [3.777, 1.259, -1.78], [3.777, 3.777, -1.78], [1.259, 1.259, -1.78], [1.259, 3.777, -1.78], [3.777, 2.518, -0.89], [3.777, 5.036, -0.89], [1.259, 2.518, -0.89], [1.259, 5.036, -0.89], [0.0, 0.0, 0.0], [0.0, 2.518, 0.0], [2.518, 0.0, 0.0], [2.518, 2.518, 0.0], [0.0, 1.259, 0.89], [0.0, 3.777, 0.89], [2.518, 1.259, 0.89], [2.518, 3.777, 0.89], [1.259, 3.777, 1.78], [1.259, 1.259, 1.78], [3.777, 3.777, 1.78], [3.777, 1.259, 1.78], [1.259, 0.0, 2.67], [1.259, 2.518, 2.67], [3.777, 0.0, 2.67], [3.777, 2.518, 2.67], [2.518, 2.518, 3.561], [2.518, 0.0, 3.561], [5.036, 2.518, 3.561], [5.036, 0.0, 3.561], [-0.002, 3.765, 4.449], [-0.002, 1.27, 4.45], [2.516, 1.276, 4.456], [2.516, 3.759, 4.455], [1.251, 1.273, 5.339], [1.252, 3.764, 5.338], [3.78, 3.764, 5.341], [3.781, 1.275, 5.34], [1.254, 5.036, 6.18], [3.782, 5.037, 6.183], [3.78, 2.519, 6.289], [1.246, 2.518, 6.285], [2.516, 5.037, 7.016], [0.002, 5.038, 7.053], [2.511, 2.519, 7.181], [-0.002, 2.523, 7.241], [2.516, 1.158, 8.004], [2.515, 3.88, 8.002], [-0.004, 3.872, 8.068], [-0.005, 1.17, 8.066], [1.264, 0.816, 8.871], [1.265, 4.227, 8.871], [3.764, 0.814, 8.874], [3.763, 4.226, 8.873], [2.514, 2.52, 9.978], [1.293, 5.038, 11.108], [3.734, 5.037, 11.109], [-0.004, 2.52, 11.423], [2.513, 2.519, 12.613], [-0.005, 1.267, 14.003], [5.031, 3.771, 14.003], [2.513, 5.037, 13.984], [2.512, 2.519, 15.33], [-0.005, 2.519, 16.696], [1.267, 5.037, 16.698], [3.758, 5.037, 16.698], [2.512, 2.519, 18.049], [-0.006, 1.273, 19.4], [5.03, 3.764, 19.4], [2.512, 5.036, 19.402], [2.512, 2.519, 20.768], [-0.006, 2.519, 22.115], [1.26, 5.036, 22.095], [3.763, 5.036, 22.095]]}}], "run_times": ["structure search with the learned potential PET-MAD, 4 runs (109 to 203 atoms): 777 to 1,420 s each on 16 vCPUs (AMD EPYC).", "r²SCAN relaxation in our DFT code, 3 runs (109 to 203 atoms): 334 to 547 s each on 16 vCPUs (AMD EPYC).", "r²SCAN single point in our DFT code (144 atoms): 227 s on 16 vCPUs (AMD EPYC).", "r²SCAN single point in our DFT code, 2 runs (109 to 203 atoms): 121 to 144 s each on 16 vCPUs (AMD EPYC)."]}